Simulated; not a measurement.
{"formula": "PdAu6Zn2", "space_group": "C2/m", "property": "electric field gradients and quadrupole couplings", "method": {"name": "r²SCAN", "program": "our DFT code", "known_error": "These runs use's own PAW data, which differ from the ground state's."}, "notes": ["The gradients are for atoms at rest. Vzz is the tensor's principal value of largest size. A coupling is the size of eQVzz/h, for the isotope's tabulated quadrupole moment Q (Stone, IAEA, INDC(NDS)-0833, 2021). A site's number counts its element's sites in the structure's order.", "Spin–orbit coupling is left out, which can move the gradients at and beside Au. In our tests it moved some heavy elements' by next to nothing, and Bi's in Bi₂Se₃ by over half."], "caution": "Some of these results are doubtful; see the notes after them.", "values": {"sites": {"Pd": {"Vzz_1e21_V_per_m2": -5.22, "asymmetry": 0.4, "isotope": "105Pd", "quadrupole_coupling_size_MHz": 83.2, "highest_NQR_line_MHz": 24.3}, "Au1": {"Vzz_1e21_V_per_m2": 11.9, "asymmetry": 0.44, "Vzz_axis": "along b", "isotope": "197Au", "quadrupole_coupling_size_MHz": 157, "highest_NQR_line_MHz": 81.1}, "Au2": {"Vzz_1e21_V_per_m2": -9.58, "asymmetry": 0.16, "Vzz_axis": "at 89° to its shortest bond (to Zn)", "isotope": "197Au", "quadrupole_coupling_size_MHz": 127, "highest_NQR_line_MHz": 63.6}, "Au3": {"Vzz_1e21_V_per_m2": 5.91, "asymmetry": 0.42, "Vzz_axis": "at 82° to its shortest bond (to Pd)", "isotope": "197Au", "quadrupole_coupling_size_MHz": 78.2, "highest_NQR_line_MHz": 40.2}, "Zn": {"Vzz_1e21_V_per_m2": -1.52, "asymmetry": 0.57, "isotope": "67Zn", "quadrupole_coupling_size_MHz": 4.48, "highest_NQR_line_MHz": 1.27}}}, "structure": {"cell": {"a": 12.686, "b": 3.706, "c": 6.564, "beta": 106.06}, "sites": [["Pd", "2a", 0, 0, 0], ["Au", "4i", 0.1007, 0, 0.6533], ["Au", "4i", 0.2106, 0, 0.333], ["Au", "4i", 0.3346, 0, 0.006], ["Zn", "4i", 0.4487, 0, 0.6922]], "relaxed_in": "r²SCAN", "starting_structure": "a calculated one from the Alexandria database"}, "ground_state": {"method": "r²SCAN", "program": "our DFT code", "energy_above_hull_meV_per_atom": 21, "magnetic_order": "none"}, "notes_on_the_results": {"notes": ["By Löwdin's projections in our DFT code, Au1's d orbitals hold 9.78 electrons, and dxy + dx²−y² − (dxz + dyz)/2 − dz² is −0.01, with z along the axis of Vzz; Au2's d orbitals hold 9.78 electrons, and dxy + dx²−y² − (dxz + dyz)/2 − dz² is +0.01, with z along the axis of Vzz; Au3's d orbitals hold 9.76 electrons, and dxy + dx²−y² − (dxz + dyz)/2 − dz² is −0.01, with z along the axis of Vzz. These counts move charge from anions to cations, so they compare only between sites with like neighbours, and to about 0.03 electron. A positive imbalance makes Vzz more positive, but uneven p orbitals, which aren't counted, often outweigh it.", "The gradient at Pd is what is left of large parts that cancel. In our repeats of gradients over 0.3 × 10²¹ V/m² that passed our other checks, our DFT code's and VASP's sizes differed by over a quarter at 3 of 36 sites of Pd.", "The gradient at Au1, Au2 and Au3 is less sure than the known error says. Those of linear gold(I) were 11 to 38% too small, and those of square-planar gold(III) up to 1.9 mm/s off, most of all where the measured one is near zero.", "At Pd and Zn, a coarser mesh of k-points may change the gradient by up to a quarter, or by 0.04 × 10²¹ V/m² where it is small."]}, "run_times": {"this_property": ["Our DFT code, r²SCAN single point with electric field gradients (9 atoms, 3,024 k-points): 44 s on 16 vCPUs (Intel Xeon).", "Our DFT code, r²SCAN single point with electric field gradients on a coarser k-mesh as a check (9 atoms, 1,280 k-points): 1.9 min on 4 vCPUs (Intel Xeon).", "Our DFT code, r²SCAN single point (9 atoms, 640 k-points): 23 s on 16 vCPUs (AMD EPYC).", "Together these used 26 vCPU-minutes."]}}